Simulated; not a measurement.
{"formula": "CsAu3Se2", "space_group": "P-3m1", "property": "Seebeck coefficient against doping and temperature", "of": {"carriers": "electrons"}, "method": {"name": "Boltzmann equation at a constant relaxation time, on r²SCAN's bands with spin–orbit coupling and without rVV10", "program": "The DFT code and BoltzTraP2 26.3.1", "known_error": "In our only tests with gaps over 1 eV in r²SCAN, on three oxides and TiCoSb, whose gaps reach 2.2 eV, it fell short of all 14 measured coefficients, typically by a third."}, "notes": ["BoltzTraP2 interpolated the bands from 233 k-points that symmetry leaves distinct, and misses further points near the edges by about 1 meV.", "Each mass is that of one parabolic band with as many electrons and the same conductivity or Seebeck coefficient.", "The values without an axis are for grains of all orientations side by side.", "While one sign of carrier conducts, the coefficient depends on how the relaxation time changes with energy, and not on its length. The second set of values has scattering in proportion to the density of states, which in doped crystals missed measurements by more, nearly always falling short, and sometimes had the wrong sign.", "Doping only moves the Fermi level in the static crystal's bands, which is crude at 10²¹ per cm³. Phonon drag and polarons are left out, and whether the crystal can be so doped or so heated isn't calculated.", "The remaining notes are on the crystal's structure and ground state.", "The gap in r²SCAN+rVV10 is typically 20 to 30% too narrow, by our tests.", "With spin–orbit coupling a gap in r²SCAN+rVV10 is usually too narrow, so it needn't be nearer the real one than the gap without."], "caution": "Some of these results are doubtful; see the notes after them.", "values": {"net_doping_per_cm3": [1e+18, 1e+19, 1e+20, 1e+21], "seebeck_coefficient_microvolt_per_K": {"300 K": [-515, -320, -145, -52], "600 K": [-621, -423, -235, -93], "900 K": [-683, -485, -291, -123]}, "seebeck_coefficient_with_scattering_by_density_of_states_microvolt_per_K": {"300 K": [-441, -250, -97, -12], "600 K": [-546, -349, -163, -31], "900 K": [-605, -407, -215, -60]}, "seebeck_coefficient_by_axis_microvolt_per_K": {"a": {"300 K": [-518, -322, -145, -52], "600 K": [-621, -424, -234, -94], "900 K": [-683, -485, -292, -124]}, "c": {"300 K": [-509, -314, -144, -53], "600 K": [-620, -423, -235, -90], "900 K": [-682, -484, -291, -119]}}, "conductivity_over_relaxation_time_1e18_per_ohm_m_s": {"300 K": [0.072, 0.71, 6.7, 52], "600 K": [0.063, 0.63, 6.1, 48], "900 K": [0.054, 0.54, 5.3, 44]}, "conductivity_over_relaxation_time_by_axis_1e18_per_ohm_m_s": {"a": {"300 K": [0.076, 0.76, 7.2, 55], "600 K": [0.067, 0.67, 6.5, 51], "900 K": [0.058, 0.58, 5.7, 47]}, "c": {"300 K": [0.064, 0.63, 5.7, 47], "600 K": [0.055, 0.54, 5.2, 43], "900 K": [0.047, 0.47, 4.6, 38]}}, "undoped_seebeck_coefficient_microvolt_per_K": {"900 K": -277}, "undoped_seebeck_coefficient_with_scattering_by_density_of_states_microvolt_per_K": {"900 K": 42}, "undoped_seebeck_coefficient_by_axis_microvolt_per_K": {"a": {"900 K": -180}, "c": {"900 K": -581}}, "undoped_conductivity_over_relaxation_time_1e18_per_ohm_m_s": {"900 K": 9.8e-05}, "undoped_conductivity_over_relaxation_time_by_axis_1e18_per_ohm_m_s": {"a": {"900 K": 0.00011}, "c": {"900 K": 7e-05}}, "undoped_carriers_of_each_sign_per_cm3": {"900 K": 1100000000000000.0}, "fermi_level_above_the_conduction_band_bottom_eV": {"300 K": [-0.09, -0.02, 0.06, 0.24], "600 K": [-0.24, -0.12, 0.02, 0.22], "900 K": [-0.42, -0.24, -0.05, 0.19]}, "conductivity_mass_in_electron_masses": {"300 K": [0.39, 0.4, 0.42, 0.54], "600 K": [0.45, 0.45, 0.47, 0.58], "900 K": [0.52, 0.52, 0.53, 0.64]}, "seebeck_mass_in_electron_masses": {"300 K": [1.2, 1.2, 1.2, 1.8], "600 K": [1.3, 1.3, 1.4, 1.6], "900 K": [1.4, 1.4, 1.5, 1.5]}, "highest_power_factor_over_relaxation_time_1e10_W_per_m_K2_s": {"300 K": 15, "600 K": 44, "900 K": 69}, "doping_at_that_power_factor_per_cm3": {"300 K": 8e+20, "600 K": 6e+20, "900 K": 6e+20}, "seebeck_coefficient_at_that_power_factor_microvolt_per_K": {"300 K": -59, "600 K": -122, "900 K": -156}, "with_a_coefficient_of_at_least_100_microvolt_per_K": {"highest_power_factor_over_relaxation_time_1e10_W_per_m_K2_s": {"300 K": 14}, "doping_at_that_power_factor_per_cm3": {"300 K": 1e+20}, "seebeck_coefficient_at_that_power_factor_microvolt_per_K": {"300 K": -128}}, "gap_of_these_bands_eV": 1.84}, "structure": {"cell": {"a": 6.282, "c": 5.144}, "sites": [["Cs", "1a", 0, 0, 0], ["Au", "3f", 0.5, 0, 0.5], ["Se", "2d", "1/3", "2/3", 0.1796]], "relaxed_in": "r²SCAN+rVV10", "starting_structure": "a measured one from the Crystallography Open Database"}, "ground_state": {"method": "r²SCAN+rVV10", "program": "dft", "energy_above_hull_meV_per_atom": 0, "magnetic_order": "none"}, "notes_on_the_results": {"notes": ["The bands have a gap of 1.84 eV, against a gap of 2.01 eV without spin–orbit coupling.", "Within 0.3 eV of their bottom, the conduction bands have minima at M (3 valleys), at a point near k = (0, 0, 0.1) (2 valleys, 0.01 eV higher) and at A (one valley, 0.03 eV higher). Here k is in the reciprocal axes of the conventional cell. Valleys with a barrier of under 15 meV between them count as one.", "The undoped values hang on the gap, and the coefficient above all on the assumption that electrons and holes have the same relaxation time. At 900 K the two sets disagree even in its sign, so the bands alone don't settle it. At 900 K they hold only for a perfect crystal, since a real one's defects can outnumber so few carriers. At 900 K the coefficient can be tens of μV/K off, since the sums count no state over 18 kT from the Fermi level. At 300 and 600 K the gap is too wide for the sums to give them.", "The highest power factor is sought among the dopings of 10¹⁷ to 10²¹ per cm³ that give the coefficient the carriers' own sign, and leave the Fermi level within 0.5 eV of the gap. At 300 K its coefficient is under 100 μV/K in size, so the carriers' own conduction of heat would leave a poor thermoelectric."]}, "run_times": {"this_property": ["r²SCAN single point, 2 runs (6 atoms): 10 s (80 k-points) and 11 s (243 k-points) on 4 vCPUs (AMD EPYC).", "r²SCAN single point with band energies, 4 runs (6 atoms, 80 k-points): from 6 s (bands at 6 k-points) to 11 s (bands at 52 k-points) on 4 vCPUs (AMD EPYC), summing to 33 s.", "r²SCAN+SOC single point with band energies, 3 runs (6 atoms, 80 k-points): from 10 s (bands at 31 k-points) to 20 s (bands at 108 k-points) on 16 vCPUs (AMD EPYC), summing to 50 s.", "BoltzTraP2, band interpolation and Boltzmann transport (6 atoms, 5 bands, 233 irreducible k-points): 6 s on 4 vCPUs (Intel Xeon).", "BoltzTraP2, band interpolation and search for valleys (6 atoms, 5 bands, 233 irreducible k-points): 3 s on 4 vCPUs (AMD EPYC).", "Together these used 18 vCPU-minutes."]}}